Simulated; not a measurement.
{"formula": "BaMgGa3", "space_group": "I-4m2", "property": "relaxed structure and formation energy", "method": {"name": "r²SCAN", "program": "dft", "known_error": "On alloys and other crystals with few anions or none in our tests, it missed measured formation enthalpies by 0.05 eV per atom and volumes by 1.5% on average. Its competing phases and elements may have used one too. Put on one zero, their energies agreed within 0.13 meV per atom in nine of ten, but about one magnetic run in fifty ended in another state."}, "notes": ["A learned potential took the relaxation's first steps, and DFT finished it. No distortion of lower symmetry was looked for, except any that an order of spins or orbitals brings, so the crystal may be unstable against one.", "The hull is built from a list of measured and predicted phases of these elements, in the same method. Most of those were relaxed by a learned potential and then loosely by DFT, which in a few left the potential's cell as it was.", "The states at the Fermi level are averaged over about 0.1 eV.", "A label such as Ga1 counts that element's sites, in the structure's order.", "The formation energy is relative to bcc Ba, hcp Mg and α-Ga.", "Our list of phases has no other structure of this formula, so none was compared."], "structure": {"cell": {"a": 4.543, "c": 11.481}, "sites": [["Ba", "2a", 0, 0, 0], ["Mg", "2c", 0, 0.5, 0.25], ["Ga", "2d", 0, 0.5, 0.75], ["Ga", "4e", 0, 0, 0.3854]], "relaxed_in": "r²SCAN", "before_relaxation": {"source": "a calculated one from the Alexandria database", "space_group": "I-4m2", "cell": {"a": 4.605, "c": 11.479}, "sites": [["Ba", "2a", 0, 0, 0], ["Mg", "2c", 0, 0.5, 0.25], ["Ga", "2d", 0, 0.5, 0.75], ["Ga", "4e", 0, 0, 0.3854]]}}, "values": {"formation_energy_eV_per_atom": -0.453, "energy_above_hull_meV_per_atom": 0, "cohesive_energy_eV_per_atom": 2.91, "band_gap_eV": 0.0, "states_at_fermi_level_per_eV_per_atom": 0.37, "unenhanced_sommerfeld_coefficient_mJ_per_K2_per_mol_of_atoms": 0.86, "density_g_per_cm3": 5.2, "volume_Å3_per_atom": 23.7, "magnetic_order": "none", "dimensions_of_bonding": 3, "is_polar": false, "nearest_neighbours_Å": {"Ga–Ga": 2.63, "Mg–Ga": 2.75, "Ba–Ga": 3.47}, "neighbours": {"Ba": "12 Ga (8 at 3.47 and 4 at 3.66 Å) and 4 Mg at 3.66 Å", "Mg": "8 Ga (4 at 2.75 and 4 at 3.21 Å) and 4 Ba at 3.66 Å [distorted cuboctahedron]", "Ga1": "4 Ga at 2.75 Å, 4 Mg at 3.21 Å and 4 Ba at 3.66 Å [distorted cuboctahedron]", "Ga2": "3 Ga (1 at 2.63 and 2 at 2.75 Å), 2 Mg at 2.75 Å and 4 Ba at 3.47 Å"}, "lowest_mixture_of_other_formulas": [{"formula": "Ba2MgGa7", "space_group": "P-4m2", "share_of_atoms": 0.667, "formation_energy_eV_per_atom": -0.482, "structure_is_from": "Alexandria"}, {"formula": "BaMg2Ga2", "space_group": "I4/mmm", "share_of_atoms": 0.333, "formation_energy_eV_per_atom": -0.389, "structure_is_from": "OQMD"}], "energy_above_that_mixture_meV_per_atom": -2}, "notes_on_the_results": {"notes": ["The relaxed crystal is itself among the listed phases, one built by analogy with a form of BaMgIn₃.", "No moments survive from a start with parallel spins."]}, "run_times": {"relaxation_and_ground_state": ["The learned potential PET-MAD, first guess at the structure, which DFT may not use (5 atoms): 18 s on 4 vCPUs (Intel Xeon).", "r²SCAN single point, 4 runs (5 atoms): from 8 s (75 k-points, spin-polarised) to 19 s (864 k-points) on 4 vCPUs (AMD EPYC), summing to 47 s.", "r²SCAN relaxation (5 atoms, 400 k-points, 6 steps): 20 s on 4 vCPUs (AMD EPYC).", "r²SCAN single point with band energies (5 atoms, 400 k-points, bands at 153 k-points): 27 s on 4 vCPUs (AMD EPYC).", "Together these used 7.5 vCPU-minutes."]}}